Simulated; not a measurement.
{"formula": "AlSb", "space_group": "F-43m", "property": "point defect", "of": {"defect": "interstitial Sb"}, "method": {"name": "HSE06 supercell at one k-point, with the atoms relaxed from where r²SCAN+rVV10 left them after a search in PBEsol, and corrected for its size, with r²SCAN+rVV10's changes of energy in a larger supercell of 128 atoms", "program": "VASP 6.6.1, with our DFT code for the band gap and the permittivities, and pydefect 0.10.1 for the correction", "known_error": "This sort of defect wasn't checked systematically, but donors' levels deeper than 0.1 eV were 0.3 eV from measured ones on average, and anion vacancies' 0.5 eV; those tests had no larger supercell and no relaxation in the hybrid."}, "notes": ["Charges from +3 to −3 were calculated, in a supercell of 54 atoms whose images lie 13.1 Å apart. There, at one mean-value k-point, away from Γ, VASP relaxed 29 defect structures with PBEsol, and then, with r²SCAN+rVV10, the best at each charge that the defect held. A relaxation stops, often at its first step in the second functional, once it is predicted to gain under 4 meV more in the first or 8 meV in the second, and that gain is counted. One that runs out of steps may have up to 50 meV left. The size correction (after Kumagai and Oba) uses a static permittivity of 11.4.", "Each charge's spin was chosen in PBEsol, at a k-point that splits degenerate levels, so a higher one may be the true one. Only the nearest neighbours are listed, so longer bonds may be left out.", "The remaining notes are on the crystal's structure and ground state.", "The gap in r²SCAN+rVV10 is typically 20 to 30% too narrow, by our tests.", "With spin–orbit coupling a gap in r²SCAN+rVV10 is usually too narrow, so it needn't be nearer the real one than the gap without."], "caution": "Some of these results are doubtful; see the notes after them.", "values": {"host_band_gap_eV": 1.76, "stable_charges": [3, 1, 0, -1], "transition_levels": [{"charges": "+3/+1", "above_valence_band_eV": 0.2, "below_conduction_band_eV": 1.56}, {"charges": "+1/0", "above_valence_band_eV": 0.72, "below_conduction_band_eV": 1.04}, {"charges": "0/-1", "above_valence_band_eV": 0.91, "below_conduction_band_eV": 0.86}], "capture_of_a_carrier": {"charge_before": -1, "captures": "hole", "zero_phonon_line_eV": 0.91, "relaxation_energy_eV": 0.14, "mean_phonon_energy_meV": 32, "huang_rhys_factor": 4.4, "classical_barrier_to_nonradiative_capture_eV": 1.06, "emission_peak_if_radiative_eV": 0.77, "emission_width_at_300_K_eV": 0.21}}, "structure": {"cell": {"a": 6.158}, "sites": [["Al", "4a", 0, 0, 0], ["Sb", "4c", 0.25, 0.25, 0.25]], "relaxed_in": "r²SCAN+rVV10", "starting_structure": "a measured one from the Crystallography Open Database"}, "ground_state": {"method": "r²SCAN+rVV10", "program": "our DFT code", "energy_above_hull_meV_per_atom": 0, "magnetic_order": "none"}, "notes_on_the_results": {"notes": ["VASP then relaxed the perfect cell and eight of the defect's structures in HSE06, on the same lattice but without dispersion forces. The perfect cell's atoms hardly moved. The valence-band top is the perfect cell's highest level, moved by r²SCAN's step from its k-point to the true top, and the gap of 1.8 eV is HSE06's by our DFT code. These values leave out spin–orbit coupling, which narrows the ground state's gap by 0.21 eV.", "With r²SCAN+rVV10, VASP also relaxed the states that are stable or nearly so in a larger supercell, of 128 atoms whose images lie 17.4 Å apart, and corrected them likewise. That changed their energies by −0.12 eV at +3, +0.06 eV at +2, +0.03 eV at +1, +0.07 eV at 0 and −0.03 eV at −1. HSE06 wasn't run in that cell, and its energies at those charges are given the same changes. A still larger cell might move a level by up to as much again, either way.", "As the Fermi level rises through the gap, the defect's charge goes from +3 to +1, then 0, then −1. (+3/+1) lies 0.20 eV above the valence-band top and 1.56 eV below the conduction-band bottom. It takes more than one electron at once (negative U), and there the charge +2 lies 0.16 eV higher. (+1/0) lies 0.72 eV above the valence-band top and 1.04 eV below the conduction-band bottom. (0/−1) lies 0.91 eV above the valence-band top and 0.86 eV below the conduction-band bottom.", "Counting from the valence-band top, the study from r²SCAN+rVV10's energies, in the same gap, has (+3/+1) at 0.22 eV; (+1/0) at 0.62 eV; (0/−1) at 0.86 eV.", "At a charge of −1, it has 3 Al at 2.50 to 2.75 Å and 1 Sb at 2.86 Å, and one Sb atom has moved 1.5 Å away from it. At a charge of 0, with one unpaired electron and 60% of the atoms' spin on two Sb, it has 3 Al at 2.55 to 2.82 Å and 1 Sb at 2.80 Å, and one Sb atom has moved 1.5 Å away from it. At a charge of +1, it has 2 Al at 2.52 to 3.03 Å and 2 Sb at 2.76 to 2.95 Å, and one Al atom has moved 0.8 Å away from it. At a charge of +3, it has 4 Al at 2.88 Å and 6 Sb at 3.13 Å.", "The defect's own relaxation in HSE06 gained 0.01 eV at +3, 0.00 eV at +2, 0.02 eV at +1, 0.01 eV at 0, 0.01 eV at −1, 0.01 eV at −2 and 0.01 eV at −3.", "At a charge of −1 the defect can capture a hole from the valence-band top, which frees 0.91 eV. The atoms then move, by 1.7 amu^½ Å in mass-weighted distance, and give 0.14 eV to phonons, so the emission peaks at 0.77 eV. Of that relaxation, 0.02 eV is the correction for the cell's size, mostly for the ions' polarisation beyond it. The motion and its forces are only those within the cell. By the forces that set off that motion, the phonons' mean energy is 32 meV, and so the Huang–Rhys factor is 4.4. That makes the band 0.16 eV wide at half its height in the cold, and 0.21 eV at 300 K. The two states' parabolas cross 1.1 eV up, which is the classical barrier to capture without light. Any error in HSE06's gap passes into these energies. Stiff modes rule the phonons' mean energy, so the Huang–Rhys factor is a lower bound. In our one test, HSE06 put the emission of C in GaN 0.6 eV too low.", "That near the valence-band top, and at so high a charge, (+3/+1) may not lie in the gap at all, given the error of the correction for the cell's size.", "The charge 0 is stable by only 0.10 eV, which is within this method's error, so it may not be stable at all."]}, "run_times": {"this_property": ["Our DFT code, r²SCAN single point, 2 runs (2 atoms): 2 s (6×6×6 k-mesh) and 2 s (9×9×9 k-mesh) on 4 vCPUs (AMD EPYC).", "Our DFT code, r²SCAN single point with band energies, 3 runs (2 atoms): from 2 s (6×6×6 k-mesh, bands at 46 k-points) to 3 s (6×6×6 k-mesh, bands at 19 k-points) on 4 vCPUs (AMD EPYC), summing to 7 s.", "Our DFT code, HSE06 single point with band energies (2 atoms, 6×6×6 k-mesh, bands at 3 k-points): 6 s on 16 vCPUs (AMD EPYC).", "Our DFT code, r²SCAN DFPT Γ-point phonons, permittivity and Born charges with their ground state (2 atoms, 6×6×6 k-mesh, 11×11×11 k-mesh for the density and further k-points of its own for the field's response): 11 s on 4 vCPUs (AMD EPYC).", "pydefect, finite-size charge corrections, 51 runs: 1 to 3 s each on 4 vCPUs, summing to 1.9 min.", "Its runs, timed or not, include those on the perfect crystal, and the semilocal search for the defect's structures."]}}